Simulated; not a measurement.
{"series": "Core levels after adsorption of single atoms on amorphous SiO₂ with 4.1 OH per nm²", "what_changes": "the element", "about": "These values are gathered from the members' own records, and the series may have further members that aren't given here. A pair of members is compared in the methods that have both. The methods disagree on it if two put it in opposite orders, each by more than any stated margin, and it's otherwise too close to tell if one is within that margin. Signs are counted likewise. A percentage is null where the mean size is within the margin. Agreement between methods doesn't show that they're right.", "quantities": [{"quantity": "shift from the substrate's own line, of a surface atom that the species has changed, in eV", "methods_and_checks": ["Plane-wave PAW DFT in VASP 6.6.1, as the difference of total energies with and without a core hole, corrected on a surface for the hole's periodic images. Each functional takes the same structure, which r²SCAN+rVV10 in our DFT code relaxed, mostly from a learned potential's proposal. Each element's binding energies are tied to one measured line, so the functionals' agreement on their size shows little, and it's their changes between members that test them. The runs have a frozen core, and on our test molecules r²SCAN's 2p shifts of Al, Si, P and S were on average 6 to 7% larger than all-electron PySCF's, by up to 0.6 eV, and some metals' were off by as large a share or more. A small shift whose initial- and final-state parts nearly cancel can be off by a larger one. A member with unlike atoms of an element gives the sort that its note names. Unless the quantity names an element, that atom can be of another element from one member to the next, as the one that binds comes first. Outside metals each face has its own zero, its vacuum level, so a change of binding energy between faces includes that of their potentials, and spectra wouldn't show it as it stands. Members can differ in their site and coverage, and their own records have the known errors."], "members": [{"member": "N", "note": "2p3/2 of surface Si bonded to 3 O, and to N of the species; its sort is unchecked against measurements", "r²SCAN": -0.28, "HSE06": -0.24, "PBEsol": -0.28}, {"member": "O", "note": "2p3/2 of surface Si bonded to 3 O, and to O of the species; its sort is unchecked against measurements", "r²SCAN": 0.11, "HSE06": 0.14, "PBEsol": 0.12}, {"member": "F", "note": "2p3/2 of surface Si bonded to 3 O, and to F of the species; its sort is unchecked against measurements", "r²SCAN": 0.7, "HSE06": 0.71, "PBEsol": 0.71}, {"member": "S", "note": "1s of surface O bonded to Si, and to S of the species; its sort is unchecked against measurements", "r²SCAN": 0.27, "HSE06": 0.28, "PBEsol": 0.28}], "agreement": {"margin": 0.1, "all methods": {"on_each_member's_sign": {"agree": 4, "disagree": 0}, "on_each_pair's_order": {"agree": 6, "disagree": 0}}, "HSE06 against r²SCAN": {"on_each_member's_sign": {"agree": 4, "disagree": 0}, "on_each_pair's_order": {"agree": 6, "disagree": 0}, "mean_difference": 0.0225, "mean_absolute_difference_as_percent_of_the_mean_size": 6.6, "mean_absolute_difference_in_changes_between_members_as_percent_of_their_mean_size": 3.5}, "PBEsol against r²SCAN": {"on_each_member's_sign": {"agree": 4, "disagree": 0}, "on_each_pair's_order": {"agree": 6, "disagree": 0}, "mean_difference": 0.0075, "mean_absolute_difference_as_percent_of_the_mean_size": 2.2, "mean_absolute_difference_in_changes_between_members_as_percent_of_their_mean_size": 1.0}}}]}